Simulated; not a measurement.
{"formula": "C6H4Cl2CoN2", "space_group": "Pnma", "property": "electric field gradients and quadrupole couplings", "method": {"name": "r²SCAN+rVV10", "program": "dft", "known_error": "In our tests on 74 crystals, none a known magnet or with a U, 83 quadrupole couplings lay typically 10% from the measured ones, but small ones can be far off, and in four salts with nearly degenerate d orbitals Fe's Mössbauer splittings were mostly 1.6 to 3 times too large."}, "notes": ["The gradients are for atoms at rest. Vzz is the tensor's principal value of largest size. A coupling is the size of eQVzz/h, for the isotope's tabulated quadrupole moment Q (Stone, IAEA, INDC(NDS)-0833, 2021). A site's number counts its element's sites in the structure's order.", "The gradients are those of the magnetic state, whose order, uneven filling of the orbitals or slight distortion can give a site a gradient or an asymmetry that the structure's symmetry forbids. Where it makes a site's atoms differ, the largest is given. An NQR line leaves out the hyperfine field of that order, which would split it.", "Our tests had no ²H, and no ¹⁴N in a molecule. Where water or a CH₃, NH₃ or NH₄ group turns, a measured coupling is an average, and can be far smaller.", "The remaining notes are on the crystal's structure and ground state.", "Without a U, the gap in r²SCAN+rVV10 of a compound with moments on an open d shell can be several times too narrow.", "r²SCAN+rVV10 can choose the wrong magnetic order, or give one to a crystal that really has none."], "caution": "Some of these results are doubtful; see the notes after them.", "structure": {"cell": {"a": 16.088, "b": 3.535, "c": 14.158}, "sites": [["Co", "4c", 0.0218, 0.25, 0.1115], ["C", "4c", 0.1145, 0.25, 0.2921], ["C", "4c", 0.167, 0.25, 0.4537], ["C", "4c", 0.1816, 0.25, 0.3545], ["C", "4c", 0.2035, 0.25, 0.1643], ["C", "4c", 0.2626, 0.25, 0.3186], ["C", "4c", 0.2731, 0.25, 0.2217], ["N", "4c", 0.1558, 0.25, 0.5343], ["N", "4c", 0.1257, 0.25, 0.1986], ["H", "4c", 0.0509, 0.25, 0.3174], ["H", "4c", 0.2094, 0.25, 0.0882], ["H", "4c", 0.3154, 0.25, 0.3659], ["H", "4c", 0.3342, 0.25, 0.1902], ["Cl", "4c", 0.0468, 0.25, 0.8065], ["Cl", "4c", 0.4121, 0.25, 0.5135]], "relaxed_in": "r²SCAN+rVV10", "starting_structure": "a measured one from the Crystallography Open Database"}, "values": {"sites": {"Co": {"Vzz_1e21_V_per_m2": 10.5, "asymmetry": 0.41, "isotope": "59Co", "quadrupole_coupling_size_MHz": 107, "highest_NQR_line_MHz": 22.5}, "C1": {"Vzz_1e21_V_per_m2": 2.91, "asymmetry": 0.77}, "C2": {"Vzz_1e21_V_per_m2": -3.36, "asymmetry": 0.04}, "C3": {"Vzz_1e21_V_per_m2": -1.99, "asymmetry": 0.23}, "C4": {"Vzz_1e21_V_per_m2": 3.43, "asymmetry": 0.88}, "C5": {"Vzz_1e21_V_per_m2": 4.11, "asymmetry": 0.28}, "C6": {"Vzz_1e21_V_per_m2": 3.46, "asymmetry": 0.16}, "N1": {"Vzz_1e21_V_per_m2": -8.55, "asymmetry": 0.11, "isotope": "14N", "quadrupole_coupling_size_MHz": 4.22, "highest_NQR_line_MHz": 3.28}, "N2": {"Vzz_1e21_V_per_m2": -6.56, "asymmetry": 0.16, "isotope": "14N", "quadrupole_coupling_size_MHz": 3.24, "highest_NQR_line_MHz": 2.57}, "H1": {"Vzz_1e21_V_per_m2": 2.76, "asymmetry": 0.09, "isotope": "2H", "quadrupole_coupling_size_MHz": 0.19, "highest_NQR_line_MHz": 0.147}, "H2": {"Vzz_1e21_V_per_m2": 2.81, "asymmetry": 0.07, "isotope": "2H", "quadrupole_coupling_size_MHz": 0.194, "highest_NQR_line_MHz": 0.149}, "H3": {"Vzz_1e21_V_per_m2": 2.77, "asymmetry": 0.05, "isotope": "2H", "quadrupole_coupling_size_MHz": 0.191, "highest_NQR_line_MHz": 0.146}, "H4": {"Vzz_1e21_V_per_m2": 2.85, "asymmetry": 0.05, "isotope": "2H", "quadrupole_coupling_size_MHz": 0.197, "highest_NQR_line_MHz": 0.15}, "Cl1": {"Vzz_1e21_V_per_m2": -8.14, "asymmetry": 0.5, "Vzz_axis": "at 86° to its shortest bond (to Co)", "isotope": "35Cl", "quadrupole_coupling_size_MHz": 16.1, "highest_NQR_line_MHz": 8.36}, "Cl2": {"Vzz_1e21_V_per_m2": -2.23, "asymmetry": 0.57, "Vzz_axis": "along a", "isotope": "35Cl", "quadrupole_coupling_size_MHz": 4.4, "highest_NQR_line_MHz": 2.31}}}, "ground_state": {"method": "r²SCAN+rVV10", "program": "dft", "energy_above_hull_meV_per_atom": 253, "magnetic_order": "ferromagnetic", "kind_of_order_is_decided_in_this_method": false}, "notes_on_the_results": {"notes": ["By Löwdin's projections, Cl1's p orbital along the axis of Vzz holds 1.95 electrons, and the two across it 1.83 each on average; Cl2's p orbital along the axis of Vzz holds 1.89 electrons, and the two across it 1.85 each on average. These counts move charge from anions to cations, so they compare only between sites with like neighbours, and to about 0.03 electron. In our tests an imbalance of under 0.2 electron followed the gradient poorly.", "Where the asymmetry is near 1, Vzz's sign and axis say little.", "The remaining notes are on the crystal's structure and ground state.", "The crystal's relaxation moved far from the starting structure.", "The magnetic order is undecided, since the lowest states are too close to rank with confidence."]}, "run_times": {"this_property": ["r²SCAN+rVV10 single point with electric field gradients (60 atoms, 56 k-points, spin-polarised): 1.9 min on 16 vCPUs (AMD EPYC).", "r²SCAN+rVV10 single point (60 atoms, 56 k-points, spin-polarised): 2.1 min on 16 vCPUs (AMD EPYC).", "Together these used 65 vCPU-minutes."]}}